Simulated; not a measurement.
{"formula": "C13H13AgN4O3S", "space_group": "P-1", "property": "surface energy and band edges", "of": {"face": "(0 1 0)", "termination": "H, with 2 H at 0.71 Å and C at 1.00 Å beneath it as cut"}, "method": {"name": "r²SCAN+rVV10 on a slab, with HSE06 for the band edges that are marked so", "program": "dft", "known_error": "In our tests on ten faces, ionisation energies were on average 0.4 eV off in HSE06 and 0.8 in r²SCAN, and up to 1.1 and 1.7 too low (MgO), and seven faces' affinities 0.3 and 0.4 eV off on average, and up to 0.9 and 1.2; the surface energy is untested."}, "notes": ["Layers, chains or molecules can stay where the learned potential left them, with forces under the limit, so the outer atoms' moves are unsure.", "The cut isn't flat, but goes round some atoms.", "The cut breaks no bond between nearest neighbours.", "The slab is bare and stoichiometric. A learned potential (PET-OMat) chose its cut and starting positions, from which r²SCAN+rVV10 relaxed it, with its middle held. A reconstruction may have been missed.", "The remaining notes are on the crystal's structure and ground state.", "r²SCAN+rVV10 puts Cu's and Ag's filled d levels too high, so such a compound's gap is typically 0.6 to 1.1 eV too narrow, and can close."], "structure": {"cell": {"a": 7.561, "b": 9.616, "c": 9.992, "alpha": 100.94, "beta": 90.21, "gamma": 104.96}, "sites": [["Ag", "2i", 0.1649, 0.0363, 0.4192], ["C", "2i", 0.0067, 0.2512, 0.1043], ["C", "2i", 0.0199, 0.1562, 0.192], ["C", "2i", 0.1183, 0.3948, 0.135], ["C", "2i", 0.1194, 0.7985, 0.0155], ["C", "2i", 0.1769, 0.7397, 0.4898], ["C", "2i", 0.2098, 0.6461, 0.5709], ["C", "2i", 0.2351, 0.4384, 0.2514], ["C", "2i", 0.2385, 0.3379, 0.3333], ["C", "2i", 0.3276, 0.7034, 0.6858], ["C", "2i", 0.3748, 0.9403, 0.6274], ["C", "2i", 0.4046, 0.2988, 0.881], ["C", "2i", 0.4155, 0.8533, 0.7142], ["C", "2i", 0.4567, 0.0862, 0.1683], ["O", "2i", 0.1235, 0.1453, 0.7207], ["O", "2i", 0.1618, 0.4094, 0.787], ["O", "2i", 0.3674, 0.3139, 0.6267], ["N", "2i", 0.1329, 0.1985, 0.3034], ["N", "2i", 0.2369, 0.9247, 0.0328], ["N", "2i", 0.2561, 0.8852, 0.5195], ["N", "2i", 0.3478, 0.9561, 0.1507], ["H", "2i", 0.0623, 0.9567, 0.8285], ["H", "2i", 0.0835, 0.7002, 0.3997], ["H", "2i", 0.1132, 0.4695, 0.0673], ["H", "2i", 0.1105, 0.7274, 0.0899], ["H", "2i", 0.1433, 0.5298, 0.5464], ["H", "2i", 0.323, 0.2724, 0.9667], ["H", "2i", 0.3248, 0.5484, 0.2804], ["H", "2i", 0.3261, 0.3665, 0.4259], ["H", "2i", 0.3495, 0.6314, 0.752], ["H", "2i", 0.437, 0.0575, 0.6465], ["H", "2i", 0.4508, 0.1567, 0.0957], ["H", "2i", 0.484, 0.2192, 0.8505], ["H", "2i", 0.4953, 0.4094, 0.9079], ["S", "2i", 0.2522, 0.2923, 0.7426]], "relaxed_in": "r²SCAN+rVV10", "starting_structure": "a measured one from the Crystallography Open Database", "slab": {"atoms": 210, "thickness_A": 27.3, "surface_cell": {"a": 7.56, "b": 9.99, "gamma": 89.8}}}, "values": {"surface_energy_J_per_m2": 0.13, "ionisation_energy_eV": 4.97, "electron_affinity_eV": 3.13, "ionisation_energy_hse06_eV": 5.68, "electron_affinity_hse06_eV": 2.74, "gap_at_face_eV": 1.85, "tensile_surface_stress_averaged_over_directions_N_per_m": 0.1, "outer_atoms_move_out_from_slab_middle_A": {"H": 0.05}}, "ground_state": {"method": "r²SCAN+rVV10", "program": "dft", "energy_above_hull_meV_per_atom": 281, "magnetic_order": "none"}, "run_times": {"this_property": ["The learned potential PET-OMat, first guess at the structure, which DFT may not use (70 atoms): 55 s on 4 vCPUs (AMD EPYC).", "The learned potential PET-OMat, screening and relaxations of candidate slabs, 6 runs: from 9 s (at most 128 atoms) to 14 min (at most 200 atoms, 7 faces) on 16 vCPUs, summing to 26 min.", "r²SCAN+rVV10 relaxation in a fixed cell, 8 runs (cell with vacuum): from 82 s (140 atoms, 6 k-points, 12 steps) to 4.3 min (140 atoms, 4 k-points, 22 steps) on 16 vCPUs (Intel Xeon), summing to 25 min.", "r²SCAN+rVV10 single point, 15 runs: from 19 s (70 atoms, 24 k-points) to 1.7 min (210 atoms, 6 k-points, cell with vacuum) on 16 vCPUs (Intel Xeon), summing to 11 min.", "r²SCAN+rVV10 single point with band energies, 6 runs: from 21 s (70 atoms, 18 k-points, bands at 1 k-point) to 3.9 min (210 atoms, 6 k-points, bands at 14 k-points, cell with vacuum) on 16 vCPUs (Intel Xeon), summing to 13 min.", "HSE06 single point with band energies (70 atoms, 18 k-points, bands at 5 k-points): 42 s on 32 vCPUs (Intel Xeon).", "HSE06 single point, 4 runs (140 atoms, cell with vacuum): from 65 s to 1.8 min (both of those: 2 k-points) on 16 vCPUs (Intel Xeon), summing to 6.2 min.", "Together these used 22 vCPU-hours.", "These runs were for 4 cuts of its faces together."]}}